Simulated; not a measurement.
{"formula": "Sn4O(PO4)2", "space_group": "P2_1/c", "property": "Mössbauer parameters", "of": {"nucleus": "119Sn"}, "method": {"name": "r²SCAN", "program": "dft", "known_error": "In our tests its isomer shifts missed 27 measured ones by 0.12 mm/s on average, and its splittings were typically a quarter off, and too large for tin(II)."}, "notes": ["The parameters are for atoms at rest. Velocities are for the γ ray of 23.87 keV. The splitting has the sign of eQVzz, for the excited level's tabulated quadrupole moment Q of −132 mb (Stone, IAEA, INDC(NDS)-0833, 2021). A site's number counts its element's sites in the structure's order.", "The isomer shift is against CaSnO₃ or SnO₂, from the density at the nucleus by a straight line that is fitted to the measured shifts of 27 sites. How well it ranks similar crystals hasn't been tested.", "Spin–orbit coupling is left out, which can move the gradients at and beside Sn. In our tests it moved some heavy elements' by next to nothing, and Bi's in Bi₂Se₃ by over half.", "The remaining notes are on the crystal's structure and ground state.", "A crystal with this formula and space group has been made, but this one began from another, predicted structure, and needn't have the same arrangement of atoms.", "The gap in r²SCAN is typically 20 to 30% too narrow, by our tests."], "values": {"sites": {"Sn1": {"isomer_shift_mm_per_s": 3.4, "quadrupole_splitting_mm_per_s": 1.78, "Vzz_1e21_V_per_m2": -21.4, "asymmetry": 0.21, "Vzz_axis": "at 48° to its shortest bond (to O)"}, "Sn2": {"isomer_shift_mm_per_s": 3.3, "quadrupole_splitting_mm_per_s": 1.91, "Vzz_1e21_V_per_m2": -22.7, "asymmetry": 0.3, "Vzz_axis": "at 62° to its shortest bond (to O)"}, "Sn3": {"isomer_shift_mm_per_s": 3.12, "quadrupole_splitting_mm_per_s": 2.4, "Vzz_1e21_V_per_m2": -29.0, "asymmetry": 0.07, "Vzz_axis": "at 33° to its shortest bond (to O)"}, "Sn4": {"isomer_shift_mm_per_s": 3.41, "quadrupole_splitting_mm_per_s": 2.17, "Vzz_1e21_V_per_m2": -25.7, "asymmetry": 0.34, "Vzz_axis": "at 28° to its shortest bond (to O)"}}, "mean_isomer_shift_mm_per_s": 3.31}, "structure": {"cell": {"a": 9.511, "b": 7.155, "c": 14.867, "beta": 109.22}, "sites": [["Sn", "4e", 0.0533, 0.2294, 0.3624], ["Sn", "4e", 0.2877, 0.0541, 0.6011], ["Sn", "4e", 0.3033, 0.5745, 0.5865], ["Sn", "4e", 0.3342, 0.7509, 0.3166], ["P", "4e", 0.034, 0.7061, 0.3814], ["P", "4e", 0.3688, 0.2483, 0.3218], ["O", "4e", 0.0185, 0.0031, 0.1195], ["O", "4e", 0.0906, 0.1603, 0.6207], ["O", "4e", 0.082, 0.7473, 0.2915], ["O", "4e", 0.1739, 0.743, 0.4679], ["O", "4e", 0.2542, 0.7064, 0.1672], ["O", "4e", 0.2427, 0.1372, 0.8396], ["O", "4e", 0.3118, 0.0495, 0.2913], ["O", "4e", 0.4142, 0.1524, 0.7425], ["O", "4e", 0.4904, 0.7472, 0.0891]], "relaxed_in": "r²SCAN", "starting_structure": "a calculated one from the Alexandria database"}, "ground_state": {"method": "r²SCAN", "program": "dft", "energy_above_hull_meV_per_atom": 15, "magnetic_order": "none"}, "notes_on_the_results": {"notes": ["By Löwdin's projections, Sn2's valence shell holds 1.70 s and 1.37 p electrons, of which the p orbital along the axis of Vzz holds 0.62 electrons, and the two across it 0.37 each on average; Sn3's valence shell holds 1.69 s and 1.35 p electrons, of which the p orbital along the axis of Vzz holds 0.67 electrons, and the two across it 0.34 each on average; Sn4's valence shell holds 1.74 s and 1.30 p electrons, of which the p orbital along the axis of Vzz holds 0.60 electrons, and the two across it 0.35 each on average. These counts move charge from anions to cations, so they compare only between sites with like neighbours, and to about 0.03 electron. In our tests such counts followed large changes of a gradient, but not always those of about 10%. In a few test crystals an s electron was worth about +3.6 mm/s of shift, and a p electron −0.4.", "The remaining notes are on the crystal's structure and ground state.", "Another structure of this formula, one from the Materials Project in space group P2_1/c too but with its atoms arranged differently, lies 12 meV per atom below the crystal."]}, "run_times": {"this_property": ["r²SCAN single point with electric field gradients (60 atoms, 50 k-points): 19 s on 16 vCPUs (AMD EPYC).", "r²SCAN single point (60 atoms, 50 k-points): 1.8 min on 16 vCPUs (Intel Xeon).", "Together these used 34 vCPU-minutes."]}}